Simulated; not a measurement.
{"formula": "Ba3TiNb4O15", "space_group": "P4bm", "property": "orbital make-up of the electronic states", "method": {"name": "r²SCAN, with Löwdin's projections of the states", "program": "our DFT code", "known_error": "In our tests on 61 crystals, our DFT code and VASP agreed within 0.05 eV on a centre and 1 point on a share nine times in ten, but another choice of orbitals often changes a share by 10 to 60% of itself, and typically moves a centre by 0.1 eV, or by 0.3 for an early metal's d and 0.7 for a metal's p."}, "notes": ["Our DFT code projects the states on free atoms' orbitals, made orthogonal by Löwdin's method, and our own script averages over energy, so counts and shares are approximate.", "A shell's centre is the mean energy of the middle 80% of its filled states, over all its element's atoms, and its marks are the means around their 10% and 90% points. Its count includes its share of the bonds, so a formally empty shell has one too.", "What a shell has below the lowest energy that is counted, as in the 2s bands of N, O and F, is left out, so its count can be short.", "Energies are from the valence-band top, and states are counted down to −12 eV, or −17 for Ba 5p. A shell may have gaps between its marks, so its centre is a mean and needn't be a level. Weight in a distant band can pull a mark far out, and the centre too.", "The shares of the highest filled and the lowest empty state are means over any states that are degenerate with them. Those within 0.3 eV can differ, since a flatter band nearby can outweigh that state.", "The rest of the states lies in shells that aren't named, such as most elements' outer s, or in no orbital, as between the atoms. Most metals' empty p shells aren't projected on, so their neighbours' counts and shares take in part of that weight.", "The empty d shell of Ba is projected on for the shares, and not for the counts.", "The d shell of Ba is wide enough to take in part of the neighbours' states, so its weight in the filled states can be too high.", "These states are calculated without spin–orbit coupling, which would split Ba 5p.", "The remaining notes are on the crystal's structure and ground state.", "The gap in r²SCAN is typically 20 to 30% too narrow, by our tests."], "values": {"filled_shells": {"Ba 5p": {"electrons_per_atom": 5.9, "centre_eV": -10.57, "lower_mark_eV": -11.0, "upper_mark_eV": -8.9}, "Ti 3d": {"electrons_per_atom": 2.0, "centre_eV": -2.79, "lower_mark_eV": -4.4, "upper_mark_eV": -1.0}, "Nb 4d": {"electrons_per_atom": 2.5, "centre_eV": -3.69, "lower_mark_eV": -5.0, "upper_mark_eV": -2.1}, "O 2p": {"electrons_per_atom": 5.0, "centre_eV": -2.22, "lower_mark_eV": -4.4, "upper_mark_eV": -0.6}}, "shares_within_0.3_eV_of_the_valence_band_top_percent": {"O 2p": 96, "Ti 3d": 1, "Ba 5d": 1, "the rest": 1}, "shares_within_0.3_eV_of_the_conduction_band_bottom_percent": {"Nb 4d": 78, "O 2p": 14, "Ti 3d": 4, "Ba 5d": 1, "the rest": 2}, "shares_of_the_highest_filled_state_percent": {"O 2p": 96, "Ti 3d": 2, "the rest": 1}, "shares_of_the_lowest_empty_state_percent": {"Nb 4d": 80, "O 2p": 12, "Ti 3d": 4, "Ba 5d": 2, "the rest": 2}}, "structure": {"cell": {"a": 12.54, "c": 4.039}, "sites": [["Ba", "2a", 0, 0, 0], ["Ba", "4c", 0.1658, 0.6658, 0.0081], ["Ti", "2b", 0.5, 0, 0.5397], ["Nb", "8d", 0.0737, 0.217, 0.5176], ["O", "2b", 0.5, 0, 0.9691], ["O", "4c", 0.2803, 0.7803, 0.4802], ["O", "8d", 0.0057, 0.6553, 0.4801], ["O", "8d", 0.0667, 0.8589, 0.4799], ["O", "8d", 0.0787, 0.2076, 0.9796]], "relaxed_in": "r²SCAN", "starting_structure": "a calculated one from the Alexandria database"}, "ground_state": {"method": "r²SCAN", "program": "our DFT code", "energy_above_hull_meV_per_atom": 12, "magnetic_order": "none"}, "notes_on_the_results": {"notes": ["The highest energy at which Ba 5p holds most of the states is −9.83 eV, and the next band begins 4.60 eV above that."]}, "run_times": {"this_property": ["Our DFT code, r²SCAN single point with density of states, 2 runs (46 atoms, 54 k-points, 350-point k-mesh for the density of states): 2.2 to 3.3 min each on 16 vCPUs (AMD EPYC).", "Of these, the runs added for the analysis of the shells (methods run: r²SCAN) used 36 vCPU-minutes.", "Of these, the runs added for the analysis of the band edges (methods run: r²SCAN) used 52 vCPU-minutes.", "A calculation may also rest on runs that weren't added for it."]}}